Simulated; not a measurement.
{"formula": "TbFe6Sn6", "space_group": "Cmcm", "property": "orbital make-up of the electronic states", "method": {"name": "r²SCAN, with Löwdin's projections of the states", "program": "our DFT code", "known_error": "In our tests on 61 crystals, our DFT code and VASP agreed within 0.05 eV on a centre and 1 point on a share nine times in ten, but another choice of orbitals often changes a share by 10 to 60% of itself, and typically moves a centre by 0.1 eV, or by 0.3 for an early metal's d and 0.7 for a metal's p."}, "notes": ["Our DFT code projects the states on free atoms' orbitals, made orthogonal by Löwdin's method, and our own script averages over energy, so counts and shares are approximate.", "A shell's centre is the mean energy of the middle 80% of its filled states, over all its element's atoms, and its marks are the means around their 10% and 90% points. Its count includes its share of the bonds, so a formally empty shell has one too.", "Energies are from the Fermi level, and states are counted down to −12 eV, or −17 for Tb 5d, Sn 5s and Sn 5p. A shell may have gaps between its marks, so its centre is a mean and needn't be a level. Weight in a distant band can pull a mark far out, and the centre too.", "Densities of states are of both spins, and are converged to about 5%, except beside narrow peaks and in dips. Those at the Fermi level are averaged over about 0.1 eV, so beside a steep edge they take in its tail.", "The rest of the states lies in shells that aren't named, such as most elements' outer s, or in no orbital, as between the atoms. Most metals' empty p shells aren't projected on, so their neighbours' counts and shares take in part of that weight.", "The d shell of Tb is wide enough to take in part of the neighbours' states, so its weight in the filled states and at the Fermi level can be too high.", "These states are calculated without spin–orbit coupling, which would split Sn 5p.", "The remaining notes are on the crystal's structure and ground state.", "Tb is calculated as trivalent, with its 4f electrons held in the core, so their moment and levels are left out. Its PAW file is pslibrary's, regenerated with an added f projector that was set by agreement with VASP.", "r²SCAN puts the magnetic metals Cr, Fe and Co too low in energy beside many of their compounds, so one that has been made can seem unstable, most of all where that element is among its competing phases. r²SCAN puts grey tin, the reference for Sn, about 0.1 eV per atom too far below white tin, the metal (against the real difference in Mehl et al., arXiv:2010.07168). So a metal's formation energy can be about 0.1 eV too high for each Sn atom, as our fit to measured intermetallics also finds, with a wide scatter. That changes its energy above the hull only where elemental Sn is a competing phase.", "r²SCAN can give a metal moments that are too large, or that the real one lacks, and can choose the wrong order."], "caution": "The crystal's structure or ground state is in some doubt; see the notes after the results.", "structure": {"cell": {"a": 8.969, "b": 18.713, "c": 5.424}, "sites": [["Tb", "4c", 0, 0.1283, 0.25], ["Fe", "8d", 0.25, 0.25, 0], ["Fe", "8e", 0.2468, 0, 0], ["Fe", "8g", 0.247, 0.8751, 0.25], ["Sn", "4c", 0, 0.2956, 0.25], ["Sn", "4c", 0, 0.46, 0.25], ["Sn", "4c", 0, 0.7893, 0.25], ["Sn", "4c", 0, 0.9581, 0.25], ["Sn", "8g", 0.1637, 0.6247, 0.25]], "relaxed_in": "r²SCAN", "starting_structure": "a measured one from the Crystallography Open Database"}, "values": {"filled_shells": {"Tb 5d": {"electrons_per_atom": 2.6, "centre_eV": -2.92, "lower_mark_eV": -7.8, "upper_mark_eV": -0.6}, "Fe 3d": {"electrons_per_atom": 6.8, "centre_eV": -2.87, "lower_mark_eV": -4.6, "upper_mark_eV": -1.0}, "Sn 5s": {"electrons_per_atom": 1.4, "centre_eV": -8.08, "lower_mark_eV": -10.9, "upper_mark_eV": -3.4}, "Sn 5p": {"electrons_per_atom": 2.9, "centre_eV": -3.82, "lower_mark_eV": -8.0, "upper_mark_eV": -1.2}}, "states_at_the_fermi_level_per_eV_per_atom": 0.36, "mean_states_per_eV_per_atom_in_ranges_from_the_fermi_level": {"−1.5 to 0 eV": 0.65, "−0.3 to 0 eV": 0.29, "0 to 0.3 eV": 0.43, "0 to 1.5 eV": 0.82}, "shares_at_the_fermi_level_percent": {"Fe 3d": 60, "Sn 5p": 19, "Tb 5d": 11, "Sn 5s": 4, "the rest": 6}, "states_at_the_fermi_level_per_eV_per_atom_of_its_element": {"Tb 5d": 0.52, "Fe 3d": 0.47, "Sn 5s": 0.033, "Sn 5p": 0.15}}, "ground_state": {"method": "r²SCAN", "program": "our DFT code", "energy_above_hull_meV_per_atom": 70, "magnetic_order_without_4f_moments": "antiferromagnetic", "kind_of_order_is_decided_in_this_method": false}, "notes_on_the_results": {"notes": ["Within 1.5 eV of the Fermi level the density of states, per eV and atom and averaged over about 0.1 eV, is highest (1.36) at +1.20 eV. Within 1.5 eV of the Fermi level it is lowest (0.27) at −0.20 eV.", "The remaining notes are on the crystal's structure and ground state.", "The magnetic order is undecided, since the lowest states are too close to rank with confidence."]}, "run_times": {"this_property": ["Our DFT code, r²SCAN single point with density of states (52 atoms, 84 k-points, 384-point k-mesh for the density of states, spin-polarised): 13 min on 16 vCPUs (AMD EPYC)."]}}